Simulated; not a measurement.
{"formula": "TaVI6", "space_group": "P-31m", "property": "orbital make-up of the electronic states", "method": {"name": "r²SCAN+U+rVV10 (U = 1 eV on V), with Löwdin's projections of the states", "program": "our DFT code", "known_error": "In our tests on eleven compounds of Cr to Ni, VASP's U, which acts on other orbitals than our DFT code's, gave the d states 1 to 9 points more of the valence edge, in one made the lowest empty state another band's, and moved the d states' centre up by up to 0.4 eV and the anion's p down by up to 0.6 in the five where those were compared, while another choice of orbitals often changes a share by 10 to 60% of itself."}, "notes": ["Our DFT code projects the states on free atoms' orbitals, made orthogonal by Löwdin's method, and our own script averages over energy, so counts and shares are approximate.", "A shell's centre is the mean energy of the middle 80% of its filled states, over all its element's atoms, and its marks are the means around their 10% and 90% points. Its count includes its share of the bonds, so a formally empty shell has one too.", "Energies are from the valence-band top, and states are counted down to −17 eV. A shell may have gaps between its marks, so its centre is a mean and needn't be a level. Weight in a distant band can pull a mark far out, and the centre too.", "The U lowers the filled states of the shell that it acts on and raises the empty ones, so these figures depend on its size.", "The shares of the highest filled and the lowest empty state are means over any states that are degenerate with them. Those within 0.3 eV can differ, since a flatter band nearby can outweigh that state.", "The rest of the states lies in shells that aren't named, such as most elements' outer s, or in no orbital, as between the atoms. Most metals' empty p shells aren't projected on, so their neighbours' counts and shares take in part of that weight.", "These states are calculated without spin–orbit coupling, which would split I 5p and Ta 5d, and could mix or swap the make-up of the band edges.", "The remaining notes are on the crystal's structure and ground state.", "The ground state's two gaps alone don't show whether spin–orbit coupling has inverted the bands.", "The magnetic orders were compared without spin–orbit coupling, which is strong on Ta, and can change which is lowest.", "r²SCAN+U+rVV10 can choose the wrong magnetic order, or give one to a crystal that really has none."], "caution": "The crystal's structure or ground state is in some doubt; see the notes after the results.", "values": {"filled_shells": {"Ta 5d": {"electrons_per_atom": 3.8, "centre_eV": null, "lower_mark_eV": null, "upper_mark_eV": -0.6}, "V 3d": {"electrons_per_atom": 3.8, "centre_eV": -1.89, "lower_mark_eV": -4.1, "upper_mark_eV": -1.1}, "I 5p": {"electrons_per_atom": 5.2, "centre_eV": -3.33, "lower_mark_eV": -5.0, "upper_mark_eV": -1.8}}, "shares_within_0.3_eV_of_the_valence_band_top_percent": {"Ta 5d": 60, "I 5p": 37, "V 3d": 2, "the rest": 2}, "shares_within_0.3_eV_of_the_conduction_band_bottom_percent": {"Ta 5d": 73, "I 5p": 24, "V 3d": 1, "the rest": 3}, "shares_of_the_highest_filled_state_percent": {"Ta 5d": 57, "I 5p": 41, "the rest": 2}, "shares_of_the_lowest_empty_state_percent": {"Ta 5d": 73, "I 5p": 24, "V 3d": 1, "the rest": 3}, "other_spins_edge_below_the_valence_band_top_eV": 0.85, "other_spins_edge_above_the_conduction_band_bottom_eV": 0.27, "top_and_bottom_have_opposite_spins": false}, "structure": {"cell": {"a": 7.143, "c": 6.531}, "sites": [["Ta", "1a", 0, 0, 0], ["V", "1b", 0, 0, 0.5], ["I", "6k", 0.3201, 0, 0.2449]], "relaxed_in": "r²SCAN+U+rVV10 (U = 1 eV on V)", "starting_structure": "a calculated one, made by putting other elements into a structure from the Materials Project or the Crystallography Open Database and relaxing it with the learned potential PET-OMat"}, "ground_state": {"method": "r²SCAN+U+rVV10", "program": "our DFT code", "energy_above_hull_meV_per_atom": 30, "magnetic_order": "ferrimagnetic", "kind_of_order_is_decided_in_this_method": false}, "notes_on_the_results": {"notes": ["Part of Ta 5d lies far down, among the s bands, which pull its lower mark down to −8.1 eV, and can pull its centre too, which comes out at −3.68 eV, so neither is given as a value.", "The remaining notes are on the crystal's structure and ground state.", "The magnetic order is undecided, since the lowest states are too close to rank with confidence.", "The electrons with a U may settle in several states, and this is the lowest that a search found in this cell.", "The crystal has moments on Ta, which has no U, and in our tests on such compounds so narrow a gap in r²SCAN+U+rVV10 was typically a seventh of HSE06's."]}, "run_times": {"this_property": ["Our DFT code, r²SCAN+U+rVV10 single point with density of states (8 atoms, 5×5×5 k-mesh, 9×9×9 k-mesh for the density of states, spin-polarised): 57 s on 16 vCPUs (Intel Xeon)."]}}